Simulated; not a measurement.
{"formula": "Mg2Al3TiS8", "space_group": "R-3m", "property": "magnetic ground state among collinear orders", "method": {"name": "r²SCAN", "program": "dft", "known_error": "On insulators without a U in our tests, it told rightly whether a magnet has a net moment or is an antiferromagnet in 124 of 135, missed measured ordered moments by 0.4 μB on average, and gave an order to 9 of 22 that really have none. Its competing phases and elements may have used one too. Put on one zero, their energies agreed within 0.13 meV per atom in nine of ten, but about one magnetic run in fifty ended in another state."}, "notes": ["The moments are spins alone, and a site's is that within a sphere whose radius is about 0.4 of its atom's shortest bond."], "caution": "Some of these results are doubtful; see the notes after them.", "values": {"magnetic_order": "antiferromagnetic", "kind_of_order_is_decided_in_this_method": true, "net_moment_μB_per_formula_unit": 0.0, "site_moments_μB": {"Ti": [0.78, -0.78]}, "list_of_orders": [{"order": "spins opposed in half of the Ti–Ti pairs at 7.24 Å", "energy_meV_per_magnetic_atom": -1.4}, {"order": "the ground state's order (spins opposed in 2/3 of the Ti–Ti pairs at 7.24 Å)", "energy_meV_per_magnetic_atom": -1.0}, {"order": "parallel spins", "energy_meV_per_magnetic_atom": 0}, {"order": "no moments", "energy_meV_per_magnetic_atom": 361}]}, "structure": {"cell": {"a": 7.232, "c": 17.81}, "sites": [["Mg", "6c", 0, 0, 0.3745], ["Al", "9d", 0.5, 0, 0.5], ["Ti", "3a", 0, 0, 0], ["S", "6c", 0, 0, 0.2376], ["S", "18h", 0.1532, 0.8468, 0.0894]], "relaxed_in": "r²SCAN", "starting_structure": "a calculated one from the Materials Project"}, "ground_state": {"method": "r²SCAN", "program": "dft", "energy_above_hull_meV_per_atom": 48}, "notes_on_the_results": {"notes": ["By their coarse meshes of k-points, the list's energies can be several meV off.", "Spins are opposed in 2/3 of the Ti–Ti pairs at 7.23 Å and in 2/3 at 7.26 Å. The spins form alternating (012) layers, 5.1 Å apart. With its spins parallel, the net moment is 1.00 μB per formula unit, which counts the spin outside the spheres too.", "This is the lowest state found from five collinear starts. The list's distances and energies, per Ti, are from rougher runs with fewer k-points, on the structure to which parallel spins first relaxed. With the two compared states relaxed and with the full k-points, this state lies 1.2 meV per Ti below parallel spins. The order that is lowest in the list has no final run to set against this one, so the pattern of the opposed spins is in doubt. In the list, the state at +361 is a metal.", "Parallel spins gain 5.7 meV per Ti by a distortion that changes the crystal's symmetry, to which an opposed order led, and the comparison allows for that.", "In its magnetic order, a distortion strains the crystal by up to 0.5% and shifts atoms by up to 0.03 Å, which is averaged out in the structure that is given.", "Without a U, the gap in r²SCAN of a compound with moments on an open d shell can be several times too narrow."]}}